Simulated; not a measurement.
{"formula": "VPd6Au", "space_group": "P4/mmm", "property": "Bader charges", "method": {"name": "r²SCAN, with Bader's analysis of the density", "program": "our DFT code", "known_error": "In our tests on over 100 crystals, our DFT code's and VASP's mean charges of an element differed by 0.01 e in the median, and by about 0.3 e at most, in perchlorates, where our DFT code's match a calculation with all the electrons."}, "notes": ["Sites are numbered by element in the order of the structure's list, and are given only where an element's atoms differ by 0.05 e or more.", "A Bader charge is not an oxidation state: in a salt it's usually smaller, and in an alloy it also counts how the atoms share the space.", "Our own script averages the atoms' charges, and gives any maximum of the density on a bond between two like atoms of a non-metal or metalloid to those atoms.", "Electrons between the atoms, as in an electride, count as an atom's unless the density has a maximum there.", "The values leave out spin–orbit coupling.", "The remaining notes are on the crystal's structure and ground state.", "r²SCAN can give a metal moments that are too large, or that the real one lacks, and can choose the wrong order."], "structure": {"cell": {"a": 3.899, "c": 7.885}, "sites": [["V", "1a", 0, 0, 0], ["Pd", "1c", 0.5, 0.5, 0], ["Pd", "1d", 0.5, 0.5, 0.5], ["Pd", "4i", 0, 0.5, 0.2366], ["Au", "1b", 0, 0, 0.5]], "relaxed_in": "r²SCAN", "starting_structure": "a calculated one from the Alexandria database"}, "values": {"mean_charges_e": {"V": 1.33, "Pd": -0.19, "Au": -0.21}, "charges_of_unlike_sites_e": {"Pd1": -0.32, "Pd2": 0.02, "Pd3": -0.2}, "mean_basin_volumes_Å3": {"V": 9.8, "Pd": 15.4, "Au": 17.5}}, "ground_state": {"method": "r²SCAN", "program": "our DFT code", "energy_above_hull_meV_per_atom": 0, "magnetic_order": "antiferromagnetic"}, "run_times": {"this_property": ["Our DFT code, r²SCAN single point with Bader charges (16 atoms, 392 k-points, spin-polarised): 56 s on 16 vCPUs (AMD EPYC)."]}}